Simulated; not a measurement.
{"material": "TiZn₃ on Ga₂AsSb(001)", "family": "metallic compounds on III–V and II–VI semiconductors", "design": {"semiconductor": "Ga2AsSb", "face": "(001)", "contact": "TiZn3"}, "name": "TiZn₃ on Ga₂AsSb(001)", "semiconductor": "Ga2AsSb", "semiconductor_face": "(001)", "contact": "TiZn3", "contact_structure": "relaxed from COD 1527931", "contact_space_group": "Pm-3m", "spin": "none, so any magnetic order is left out", "terminating_element": null, "segregated_element": null, "method": "Periodic cells of alternating semiconductor and contact, each with two interfaces and its own orientation of the contact, which takes the strain. The learned potential PET-MAD chose each cell's endings and arrangement. Our DFT code then relaxed all but the semiconductor's middle in r²SCAN (PAW, 480 eV). A barrier joins r²SCAN's Fermi level to the bulk's HSE06 band edges through the electrostatic potential in that middle, with spin–orbit coupling in the valence edge. It and the interface energy are means of the cell's two interfaces. The interface energy is against the bulk semiconductor and the strained contact, whose strain energy is the learned potential's, at the chemical potentials given, which are in the middle of any range that is left free, and against the pure element for any added atoms. That with no reservoir has each cell at the potentials that favour it least, of those that the two crystals allow with the difference between the two mixed elements held as given. A relaxation has settled once its forces are under 0.12 eV/Å and the next step promises under 0.03 eV, or once they are under 0.35 eV/Å and two steps have gained under 0.03 eV.", "check_against_measurements": {"summary": "This method failed its comparison with measurements on such contacts. Against 47 published barriers of cleanly laid contacts on III–V crystals, nearly all pure metals and two on an antimony-covered face, it was 0.30 eV off (root mean square), and 0.19 eV too low on average. The difference between two contacts on one crystal was 0.22 eV off, which is worse than the 0.17 eV of predicting none, though the difference between two semiconductors under one metal did beat that. These compounds, the ordered alloys and interface energies are unchecked. So these values are this method's, and aren't known to be a real contact's.", "properties": {}}, "notes": ["arsenic's chemical potential is against its layers as r²SCAN relaxed them, which lie much further apart than in grey arsenic", "every interface is clean and at 0 K; the search lets the outer 3 to 4 Å of each crystal mix, which for a reactive metal can take up most or all of the contact, as that may be only 11 Å thick", "the search is short and can miss the lowest arrangement, and the barriers have no image lowering or band bending", "the k-mesh is shifted to leave out the zone's centre, so states at a band's very edge aren't sampled; a negative barrier means that the Fermi level lies in the band, and its size is rough", "VASP supplied the band edges' small steps from the k-mesh to the true extrema, and the spin–orbit shift", "the two mixed elements' chemical potentials differ as the energies of formation of GaAs and GaSb do, or as nearly as the contact allows", "Ga₂AsSb is an ordered crystal, which stands for the alloy with equal parts", "a parent compound's calculated gap is 0.2 to 0.4 eV too narrow, so this crystal's is probably narrower than the real alloy's"], "caution": "Some of these results are doubtful; see the notes after them.", "electron_barrier_eV": 0.18, "hole_barrier_eV": 0.24, "hse06_band_gap_eV": 0.41, "interface_energy_J_per_m2": 0.68, "interface_energy_with_no_reservoir_J_per_m2": 0.96, "values_are": "means over the cells", "cells_without_a_result": 0, "barrier_standard_error_eV": 0.1, "barrier_standard_error_is": "from the 0.14 eV by which such a contact's cells usually scatter", "chemical_potentials_against_the_elements_eV": {"Ga": -0.2, "As": -0.63, "Sb": -0.2, "Ti": -0.45, "Zn": -0.15}, "cells": [{"contact_face": "(110)", "contact_strains_percent": [2.1, -3.7], "area_angstrom2": 104.6, "formula": "As30Ga51Sb24Ti28Zn66", "electron_barrier_eV": 0.14, "hole_barrier_eV": 0.27, "interface_energy_J_per_m2": 0.71, "rough_electron_barriers_at_the_semiconductors_upper_and_lower_faces_from_the_field_in_its_middle_eV": [0.04, 0.23], "depth_of_the_deepest_atom_whose_bonding_differs_from_the_bulks_angstrom": 4.1, "k_mesh": [4, 2, 1], "largest_force_eV_per_angstrom": 0.069, "relaxation_settled": true, "thickest_mixed_layer_angstrom": 1.2, "contact_atoms": 94, "contact_atoms_over_3.6_angstrom_from_the_semiconductors": 54, "structure_from_the_learned_potential": {"lattice_angstrom": [[4.176, 8.351, 0.0], [-8.351, 8.351, 0.0], [-0.052, -4.633, 38.187]], "species": ["Ti", "Ti", "Ti", "Ti", "Zn", "Zn", "Zn", "Zn", "Zn", "Ti", "Zn", "Zn", "Zn", "Zn", "Zn", "Zn", "Zn", "Zn", "Zn", "Zn", "Zn", "Zn", "Zn", "Zn", "Ti", "Ti", "Zn", "Ti", "Ti", "Ti", "As", "As", "As", "As", "As", "Ga", "Ga", "Ga", "Ti", "As", "Ga", "Ti", "Ga", "Ga", "Sb", "Sb", "Sb", "Sb", "Sb", "Sb", "Ga", "Ga", "Ga", "Ga", "Ga", "Ga", "As", "As", "As", "As", "As", "As", "Ga", "Ga", "Ga", "Ga", "Ga", "Ga", "Sb", "Sb", "Sb", "Sb", "Sb", "Sb", "Ga", "Ga", "Ga", "Ga", "Ga", "Ga", "As", "As", "As", "As", "As", "As", "Ga", "Ga", "Ga", "Ga", "Ga", "Ga", "Sb", "Sb", "Sb", "Sb", "Sb", "Sb", "Ga", "Ga", "Ga", "Ga", "Ga", "Ga", "As", "As", "As", "As", "As", "As", "Ga", "Ga", "Ga", "Ga", "Ga", "Ga", "Sb", "Sb", "Sb", "Sb", "Sb", "Sb", "Ga", "Ga", "Ga", "Ga", "Ga", "Ga", "Ti", "As", "As", "As", "As", "Ga", "As", "Ga", "Zn", "Ga", "As", "Ti", "Ti", "Ti", "Ti", "Ti", "Zn", "Zn", "Zn", "Zn", "Zn", "Zn", "Zn", "Zn", "Zn", "Zn", "Zn", "Zn", "Zn", "Zn", "Zn", "Zn", "Zn", "Zn", "Zn", "Ti", "Ti", "Zn", "Ti", "Ti", "Ti", "Zn", "Zn", "Zn", "Zn", "Zn", "Zn", "Zn", "Zn", "Zn", "Zn", "Ti", "Ti", "Ti", "Ti", "Ti", "Zn", "Zn", "Zn", "Zn", "Zn", "Zn", "Zn", "Zn", "Zn", "Zn", "Zn", "Zn", "Zn", "Zn", "Zn"], "cartesian_positions_angstrom": [[-4.235, 7.972, -17.563], [-0.894, 9.639, -17.528], [-1.72, 2.961, -17.501], [-3.388, 14.653, -17.511], [0.357, 7.122, -17.515], [-0.462, 0.44, -17.51], [-2.129, 12.158, -17.494], [-2.988, 5.454, -17.485], [-5.488, 10.491, -17.492], [1.586, 4.618, -17.469], [1.426, 9.168, -16.242], [-3.192, 10.094, -16.192], [-6.536, 8.408, -16.187], [-1.902, 7.534, -16.178], [-5.258, 5.882, -16.162], [-4.452, 12.559, -16.146], [2.657, 6.69, -16.141], [-0.705, 5.082, -16.11], [0.561, 2.488, -16.1], [0.169, 11.728, -16.048], [-4.176, 8.054, -14.958], [-1.736, 2.886, -14.831], [-0.896, 9.68, -14.811], [-3.338, 14.643, -14.787], [0.404, 7.174, -14.663], [-2.149, 12.113, -14.668], [1.503, 4.571, -14.672], [3.681, 8.689, -14.639], [-5.451, 10.454, -14.613], [-2.972, 5.472, -14.566], [-4.428, 12.454, -13.485], [1.412, 9.256, -13.453], [-1.9, 7.55, -13.395], [-5.194, 5.546, -13.309], [-6.657, 8.568, -13.328], [0.472, 2.619, -13.223], [2.806, 6.485, -13.217], [-2.816, 10.206, -12.93], [0.041, 11.472, -12.893], [-1.78, 4.17, -12.682], [0.039, 5.921, -12.468], [-4.268, 7.926, -12.271], [1.991, 10.464, -11.187], [-6.312, 6.883, -11.192], [-4.405, 10.218, -10.465], [-4.557, 14.615, -10.437], [0.307, 2.073, -10.35], [-0.514, 10.51, -10.268], [-3.436, 6.307, -10.118], [-0.504, 6.243, -9.927], [-4.228, 12.455, -8.868], [-4.16, 16.658, -8.749], [-4.022, 8.383, -8.591], [0.021, 12.532, -8.657], [-0.036, 8.461, -8.616], [-0.02, 4.044, -8.603], [-2.136, 12.585, -7.379], [-6.228, 8.306, -7.347], [-6.243, 12.492, -7.319], [2.107, 8.388, -7.333], [-2.1, 4.109, -7.226], [-2.035, 8.431, -7.147], [-2.087, 10.546, -5.89], [-6.275, 6.272, -5.926], [-6.26, 10.398, -5.936], [2.091, 6.266, -5.942], [2.084, 10.406, -5.877], [-2.085, 6.257, -5.89], [0.0, 10.439, -4.326], [-4.176, 6.264, -4.326], [-4.176, 10.439, -4.326], [-4.176, 14.615, -4.326], [0.0, 2.088, -4.326], [0.0, 6.264, -4.326], [-4.176, 4.176, -2.748], [-4.176, 8.351, -2.748], [-4.176, 12.527, -2.748], [0.0, 0.0, -2.748], [0.0, 4.176, -2.748], [0.0, 8.351, -2.748], [-2.088, 12.527, -1.374], [-6.264, 8.351, -1.374], [-6.264, 12.527, -1.374], [2.088, 8.351, -1.374], [-2.088, 4.176, -1.374], [-2.088, 8.351, -1.374], [-2.088, 10.439, 0.0], [-6.264, 6.264, 0.0], [-6.264, 10.439, 0.0], [2.088, 6.264, 0.0], [2.088, 10.439, 0.0], [-2.088, 6.264, 0.0], [0.0, 10.439, 1.579], [-4.176, 6.264, 1.579], [-4.176, 10.439, 1.579], [-4.176, 14.615, 1.579], [0.0, 2.088, 1.579], [0.0, 6.264, 1.579], [-4.176, 4.176, 3.158], [-4.176, 8.351, 3.158], [-4.176, 12.527, 3.158], [0.0, 0.0, 3.158], [0.0, 4.176, 3.158], [0.0, 8.351, 3.158], [-2.088, 12.527, 4.531], [-6.264, 8.351, 4.531], [-6.264, 12.527, 4.531], [2.088, 8.351, 4.531], [-2.088, 4.176, 4.531], [-2.088, 8.351, 4.531], [-2.103, 10.442, 5.94], [-6.25, 6.28, 5.904], [-6.121, 10.426, 5.897], [1.916, 6.256, 5.902], [2.055, 10.444, 5.884], [-2.136, 6.261, 5.917], [0.066, 2.007, 7.327], [-4.19, 6.501, 7.532], [-0.003, 10.66, 7.536], [-4.103, 10.122, 7.616], [-4.31, 14.448, 7.459], [-0.072, 6.416, 7.69], [-7.878, 8.254, 8.835], [-0.247, 4.02, 8.932], [-4.353, 12.289, 9.034], [-0.367, 12.825, 9.174], [0.577, 8.76, 9.273], [-3.324, 8.166, 9.696], [2.243, 6.657, 9.914], [-5.822, 7.734, 10.222], [1.801, 3.983, 10.394], [-2.41, 12.133, 10.669], [-1.859, 3.297, 10.738], [-1.276, 9.841, 10.885], [3.457, 8.777, 10.993], [-3.154, 5.533, 10.998], [-5.565, 10.088, 11.058], [-3.828, 14.754, 11.198], [0.126, 6.891, 11.233], [1.117, 9.237, 12.006], [-5.614, 5.83, 12.121], [0.25, 2.522, 12.21], [-4.716, 12.526, 12.163], [-2.108, 7.597, 12.167], [-0.045, 11.738, 12.417], [-3.464, 10.003, 12.404], [-0.995, 4.964, 12.494], [-6.801, 8.378, 12.526], [2.315, 6.595, 12.652], [-1.137, 9.642, 13.676], [-3.272, 5.511, 13.679], [-5.778, 10.468, 13.707], [-4.473, 7.891, 13.709], [-2.434, 12.128, 13.764], [3.366, 8.785, 13.81], [-1.988, 2.849, 13.804], [-3.626, 14.568, 13.815], [1.344, 4.505, 13.819], [0.085, 7.177, 13.871], [-2.194, 7.535, 15.088], [-5.522, 5.854, 15.097], [1.107, 9.192, 15.128], [-4.703, 12.506, 15.13], [-0.11, 11.721, 15.103], [-3.451, 10.016, 15.107], [0.291, 2.483, 15.144], [-6.795, 8.356, 15.148], [-0.969, 4.999, 15.142], [2.402, 6.656, 15.227], [-3.634, 14.607, 16.53], [-2.002, 2.915, 16.518], [-4.493, 7.931, 16.492], [1.336, 4.572, 16.529], [-1.16, 9.612, 16.496], [3.437, 8.767, 16.547], [-3.251, 5.447, 16.493], [-5.748, 10.435, 16.511], [0.083, 7.094, 16.544], [-2.403, 12.108, 16.511], [0.303, 2.498, 17.91], [-2.208, 7.522, 17.896], [-4.71, 12.527, 17.895], [1.133, 9.178, 17.909], [-5.529, 5.844, 17.905], [-6.788, 8.347, 17.922], [-0.954, 5.012, 17.902], [-3.456, 10.021, 17.891], [2.4, 6.68, 17.937], [-0.105, 11.696, 17.878], [3.435, 8.767, 19.309], [-3.241, 5.44, 19.28], [-5.75, 10.426, 19.295], [0.092, 7.103, 19.31], [-2.409, 12.107, 19.26], [-1.988, 2.912, 19.27], [-4.501, 7.938, 19.282], [1.352, 4.589, 19.268], [-1.157, 9.594, 19.274], [-3.65, 14.6, 19.31]]}, "structure_relaxed_in_r2scan": {"lattice_angstrom": [[4.176, 8.351, 0.0], [-8.351, 8.351, 0.0], [-0.046, -4.642, 38.183]], "species": ["Ti", "Ti", "Ti", "Ti", "Zn", "Zn", "Zn", "Zn", "Zn", "Ti", "Zn", "Zn", "Zn", "Zn", "Zn", "Zn", "Zn", "Zn", "Zn", "Zn", "Zn", "Zn", "Zn", "Zn", "Ti", "Ti", "Zn", "Ti", "Ti", "Ti", "As", "As", "As", "As", "As", "Ga", "Ga", "Ga", "Ti", "As", "Ga", "Ti", "Ga", "Ga", "Sb", "Sb", "Sb", "Sb", "Sb", "Sb", "Ga", "Ga", "Ga", "Ga", "Ga", "Ga", "As", "As", "As", "As", "As", "As", "Ga", "Ga", "Ga", "Ga", "Ga", "Ga", "Sb", "Sb", "Sb", "Sb", "Sb", "Sb", "Ga", "Ga", "Ga", "Ga", "Ga", "Ga", "As", "As", "As", "As", "As", "As", "Ga", "Ga", "Ga", "Ga", "Ga", "Ga", "Sb", "Sb", "Sb", "Sb", "Sb", "Sb", "Ga", "Ga", "Ga", "Ga", "Ga", "Ga", "As", "As", "As", "As", "As", "As", "Ga", "Ga", "Ga", "Ga", "Ga", "Ga", "Sb", "Sb", "Sb", "Sb", "Sb", "Sb", "Ga", "Ga", "Ga", "Ga", "Ga", "Ga", "Ti", "As", "As", "As", "As", "Ga", "As", "Ga", "Zn", "Ga", "As", "Ti", "Ti", "Ti", "Ti", "Ti", "Zn", "Zn", "Zn", "Zn", "Zn", "Zn", "Zn", "Zn", "Zn", "Zn", "Zn", "Zn", "Zn", "Zn", "Zn", "Zn", "Zn", "Zn", "Zn", "Ti", "Ti", "Zn", "Ti", "Ti", "Ti", "Zn", "Zn", "Zn", "Zn", "Zn", "Zn", "Zn", "Zn", "Zn", "Zn", "Ti", "Ti", "Ti", "Ti", "Ti", "Zn", "Zn", "Zn", "Zn", "Zn", "Zn", "Zn", "Zn", "Zn", "Zn", "Zn", "Zn", "Zn", "Zn", "Zn"], "cartesian_positions_angstrom": [[-4.262, 7.957, -17.558], [-0.896, 9.621, -17.5], [-1.735, 2.951, -17.511], [-3.405, 14.637, -17.476], [0.323, 7.097, -17.508], [-0.479, 0.425, -17.511], [-2.144, 12.141, -17.478], [-3.004, 5.443, -17.475], [-5.504, 10.475, -17.495], [1.566, 4.59, -17.475], [1.421, 9.153, -16.24], [-3.211, 10.072, -16.179], [-6.553, 8.395, -16.158], [-1.938, 7.516, -16.159], [-5.262, 5.854, -16.142], [-4.469, 12.532, -16.122], [2.628, 6.678, -16.153], [-0.724, 5.05, -16.107], [0.529, 2.466, -16.093], [0.157, 11.721, -16.028], [-4.201, 8.017, -14.95], [-1.764, 2.86, -14.842], [-0.895, 9.667, -14.79], [-3.35, 14.609, -14.742], [0.367, 7.177, -14.659], [-2.169, 12.107, -14.641], [1.529, 4.571, -14.721], [3.676, 8.657, -14.614], [-5.474, 10.442, -14.601], [-2.992, 5.46, -14.498], [-4.482, 12.431, -13.425], [1.4, 9.266, -13.453], [-1.909, 7.522, -13.377], [-5.222, 5.518, -13.282], [-6.656, 8.575, -13.283], [0.479, 2.616, -13.278], [2.779, 6.475, -13.191], [-2.899, 10.138, -13.0], [0.054, 11.478, -12.905], [-1.696, 4.146, -12.703], [0.078, 5.965, -12.407], [-4.291, 7.835, -12.302], [1.983, 10.452, -11.195], [-6.357, 6.895, -11.193], [-4.41, 10.207, -10.458], [-4.589, 14.608, -10.451], [0.302, 2.076, -10.359], [-0.516, 10.539, -10.241], [-3.436, 6.331, -10.088], [-0.522, 6.266, -9.894], [-4.204, 12.442, -8.889], [-4.179, 16.672, -8.752], [-4.017, 8.407, -8.568], [0.041, 12.552, -8.635], [-0.037, 8.491, -8.587], [-0.015, 4.043, -8.596], [-2.129, 12.603, -7.368], [-6.24, 8.313, -7.344], [-6.226, 12.488, -7.33], [2.108, 8.377, -7.315], [-2.089, 4.104, -7.208], [-2.03, 8.445, -7.115], [-2.085, 10.569, -5.884], [-6.277, 6.283, -5.921], [-6.261, 10.404, -5.94], [2.094, 6.249, -5.943], [2.085, 10.394, -5.869], [-2.08, 6.256, -5.887], [0.0, 10.439, -4.326], [-4.176, 6.264, -4.326], [-4.176, 10.439, -4.326], [-4.176, 14.615, -4.326], [0.0, 2.088, -4.326], [0.0, 6.264, -4.326], [-4.176, 4.176, -2.748], [-4.176, 8.351, -2.748], [-4.176, 12.527, -2.748], [0.0, 0.0, -2.748], [0.0, 4.176, -2.748], [0.0, 8.351, -2.748], [-2.088, 12.527, -1.374], [-6.264, 8.351, -1.374], [-6.264, 12.527, -1.374], [2.088, 8.351, -1.374], [-2.088, 4.176, -1.374], [-2.088, 8.351, -1.374], [-2.088, 10.439, 0.0], [-6.264, 6.264, 0.0], [-6.264, 10.439, 0.0], [2.088, 6.264, 0.0], [2.088, 10.439, 0.0], [-2.088, 6.264, 0.0], [0.0, 10.439, 1.579], [-4.176, 6.264, 1.579], [-4.176, 10.439, 1.579], [-4.176, 14.615, 1.579], [0.0, 2.088, 1.579], [0.0, 6.264, 1.579], [-4.176, 4.176, 3.158], [-4.176, 8.351, 3.158], [-4.176, 12.527, 3.158], [0.0, 0.0, 3.158], [0.0, 4.176, 3.158], [0.0, 8.351, 3.158], [-2.088, 12.527, 4.531], [-6.264, 8.351, 4.531], [-6.264, 12.527, 4.531], [2.088, 8.351, 4.531], [-2.088, 4.176, 4.531], [-2.088, 8.351, 4.531], [-2.126, 10.447, 5.943], [-6.266, 6.271, 5.906], [-6.102, 10.433, 5.898], [1.953, 6.247, 5.914], [2.089, 10.447, 5.863], [-2.106, 6.266, 5.914], [0.087, 2.03, 7.331], [-4.176, 6.569, 7.476], [0.016, 10.678, 7.47], [-4.107, 10.227, 7.674], [-4.294, 14.427, 7.498], [-0.044, 6.434, 7.684], [-7.873, 8.277, 8.816], [-0.337, 4.038, 8.932], [-4.356, 12.328, 9.274], [-0.32, 12.837, 9.061], [0.599, 8.913, 9.311], [-3.36, 8.21, 9.667], [2.188, 6.589, 9.947], [-5.807, 7.732, 10.217], [1.449, 4.118, 10.72], [-2.232, 12.114, 10.72], [-1.996, 3.199, 10.732], [-1.307, 9.771, 10.93], [3.466, 8.732, 10.964], [-3.162, 5.496, 10.967], [-5.629, 10.153, 11.014], [-3.83, 14.734, 11.191], [0.052, 6.916, 11.179], [1.132, 9.22, 11.963], [-5.621, 5.844, 12.12], [0.193, 2.467, 12.217], [-4.701, 12.498, 12.061], [-2.134, 7.543, 12.165], [-0.077, 11.731, 12.393], [-3.49, 9.986, 12.368], [-1.01, 4.908, 12.451], [-6.812, 8.373, 12.503], [2.302, 6.613, 12.631], [-1.14, 9.615, 13.678], [-3.295, 5.474, 13.672], [-5.782, 10.451, 13.704], [-4.482, 7.869, 13.703], [-2.461, 12.116, 13.756], [3.348, 8.763, 13.829], [-2.017, 2.835, 13.795], [-3.654, 14.562, 13.801], [1.341, 4.49, 13.805], [0.09, 7.15, 13.835], [-2.197, 7.511, 15.079], [-5.54, 5.83, 15.088], [1.08, 9.17, 15.128], [-4.717, 12.491, 15.094], [-0.137, 11.693, 15.091], [-3.454, 9.997, 15.096], [0.283, 2.472, 15.128], [-6.805, 8.341, 15.137], [-0.972, 4.982, 15.106], [2.386, 6.634, 15.203], [-3.642, 14.583, 16.518], [-2.009, 2.896, 16.505], [-4.497, 7.898, 16.476], [1.318, 4.558, 16.522], [-1.179, 9.595, 16.507], [3.418, 8.752, 16.538], [-3.259, 5.419, 16.484], [-5.756, 10.416, 16.488], [0.069, 7.069, 16.533], [-2.422, 12.091, 16.504], [0.305, 2.476, 17.9], [-2.226, 7.5, 17.898], [-4.735, 12.497, 17.876], [1.12, 9.159, 17.918], [-5.529, 5.821, 17.908], [-6.795, 8.323, 17.907], [-0.967, 4.991, 17.893], [-3.48, 9.996, 17.888], [2.392, 6.661, 17.921], [-0.119, 11.673, 17.877], [3.427, 8.748, 19.298], [-3.239, 5.412, 19.285], [-5.759, 10.397, 19.298], [0.076, 7.072, 19.305], [-2.431, 12.075, 19.262], [-1.996, 2.906, 19.263], [-4.505, 7.917, 19.287], [1.345, 4.563, 19.267], [-1.178, 9.575, 19.274], [-3.665, 14.568, 19.293]]}}, {"contact_face": "(100)", "contact_strains_percent": [-3.7, -3.7], "area_angstrom2": 69.7, "formula": "As18Ga32Sb16Ti21Zn48", "electron_barrier_eV": 0.21, "hole_barrier_eV": 0.2, "interface_energy_J_per_m2": 0.65, "rough_electron_barriers_at_the_semiconductors_upper_and_lower_faces_from_the_field_in_its_middle_eV": [0.31, 0.11], "k_mesh": [4, 4, 1], "largest_force_eV_per_angstrom": 0.044, "relaxation_settled": true, "thickest_mixed_layer_angstrom": 2.3, "contact_atoms": 69, "contact_atoms_over_3.6_angstrom_from_the_semiconductors": 42, "structure_from_the_learned_potential": {"lattice_angstrom": [[8.351, 0.0, 0.0], [0.0, 8.351, 0.0], [3.981, -3.366, 37.988]], "species": ["Zn", "Zn", "Zn", "Zn", "Zn", "Zn", "Zn", "Zn", "Zn", "Zn", "Zn", "Zn", "Zn", "Zn", "As", "Ti", "Ti", "Ti", "Ti", "Ti", "As", "As", "Ga", "Ti", "Ga", "Ga", "Ga", "Sb", "Sb", "Sb", "Sb", "Ga", "Ga", "Ga", "Ga", "As", "As", "As", "As", "Ga", "Ga", "Ga", "Ga", "Sb", "Sb", "Sb", "Sb", "Ga", "Ga", "Ga", "Ga", "As", "As", "As", "As", "Ga", "Ga", "Ga", "Ga", "Sb", "Sb", "Sb", "Sb", "Ga", "Ga", "Ga", "Ga", "As", "As", "As", "As", "Ga", "Ga", "Ga", "Ga", "Sb", "Sb", "Sb", "Sb", "Ga", "Ga", "Ga", "Ga", "As", "As", "As", "Ti", "Ti", "Ti", "Ti", "Ti", "Zn", "Zn", "Zn", "Zn", "Zn", "Zn", "Zn", "Zn", "Zn", "Zn", "Zn", "Zn", "Zn", "Zn", "Ti", "Ti", "Ti", "Ti", "Ti", "Zn", "Zn", "Zn", "Zn", "Zn", "Zn", "Zn", "Zn", "Zn", "Zn", "Zn", "Zn", "Zn", "Zn", "Zn", "Ti", "Ti", "Ti", "Ti", "Ti", "Zn", "Zn", "Zn", "Zn", "Zn"], "cartesian_positions_angstrom": [[5.639, 4.948, -16.389], [3.965, 0.023, -16.393], [6.5, 7.524, -16.385], [3.048, 5.841, -16.355], [1.484, 0.866, -16.29], [2.304, 3.361, -16.271], [0.605, 6.694, -16.284], [8.146, 4.154, -16.261], [4.855, 2.494, -16.26], [7.339, 1.646, -16.25], [3.283, 1.722, -14.419], [8.173, 8.283, -14.323], [1.287, 5.2, -14.313], [6.528, 3.146, -14.304], [4.652, 6.714, -14.31], [7.063, 5.83, -14.286], [3.994, 4.318, -14.245], [2.36, 7.648, -14.255], [5.672, 0.586, -14.209], [0.739, 2.485, -14.165], [2.285, 3.783, -12.48], [5.748, 4.52, -12.368], [2.136, 0.905, -12.114], [8.215, 4.38, -11.977], [6.467, 7.271, -11.991], [6.199, 1.788, -11.926], [2.251, 6.52, -11.866], [0.086, 1.922, -10.439], [4.036, 1.992, -10.338], [4.368, 6.335, -10.278], [0.08, 6.447, -10.192], [4.174, 4.156, -8.779], [0.015, 4.128, -8.757], [4.171, 0.016, -8.637], [8.335, 0.105, -8.478], [6.225, 8.362, -7.22], [6.264, 4.132, -7.361], [2.111, 0.03, -7.224], [2.098, 4.192, -7.352], [6.268, 6.219, -5.921], [6.264, 2.112, -5.895], [2.08, 6.256, -5.911], [2.091, 2.138, -5.903], [8.351, 6.264, -4.326], [0.0, 2.088, -4.326], [4.176, 6.264, -4.326], [4.176, 2.088, -4.326], [0.0, 0.0, -2.748], [0.0, 4.176, -2.748], [4.176, 0.0, -2.748], [4.176, 4.176, -2.748], [6.264, 8.351, -1.374], [6.264, 4.176, -1.374], [2.088, 0.0, -1.374], [2.088, 4.176, -1.374], [6.264, 6.264, 0.0], [6.264, 2.088, 0.0], [2.088, 6.264, 0.0], [2.088, 2.088, 0.0], [8.351, 6.264, 1.579], [0.0, 2.088, 1.579], [4.176, 6.264, 1.579], [4.176, 2.088, 1.579], [0.0, 0.0, 3.158], [0.0, 4.176, 3.158], [4.176, 0.0, 3.158], [4.176, 4.176, 3.158], [6.264, 8.351, 4.531], [6.264, 4.176, 4.531], [2.088, 0.0, 4.531], [2.088, 4.176, 4.531], [6.2, 6.282, 5.901], [6.323, 2.069, 5.906], [2.083, 6.222, 5.919], [2.09, 2.129, 5.92], [4.226, 2.219, 7.478], [8.295, 6.124, 7.472], [0.026, 2.279, 7.554], [4.147, 6.071, 7.552], [0.175, -0.012, 8.8], [4.01, 8.356, 8.813], [4.835, 4.076, 9.381], [7.705, 4.281, 9.393], [2.089, 4.147, 10.024], [6.269, 8.33, 10.03], [2.089, 8.325, 10.733], [1.271, 5.967, 11.574], [2.906, 2.328, 11.575], [6.267, 4.15, 11.596], [8.09, 0.764, 11.618], [4.446, 7.534, 11.617], [3.777, 4.994, 11.753], [0.404, 3.306, 11.757], [7.062, 6.625, 11.75], [5.472, 1.678, 11.755], [4.575, 3.347, 13.629], [7.961, 4.954, 13.631], [7.088, 2.456, 13.635], [5.451, 5.845, 13.634], [2.094, 4.149, 13.673], [6.268, 8.327, 13.673], [3.787, 0.817, 13.678], [0.401, 7.485, 13.679], [2.913, 6.639, 13.682], [1.271, 1.66, 13.684], [4.594, 7.49, 15.665], [1.254, 5.82, 15.671], [6.267, 4.149, 15.636], [2.932, 2.476, 15.671], [7.943, 0.808, 15.668], [7.103, 6.655, 15.655], [3.762, 4.988, 15.66], [0.421, 3.311, 15.657], [5.433, 1.644, 15.655], [2.092, 8.325, 15.662], [6.27, 8.326, 17.672], [2.934, 6.656, 17.674], [7.938, 4.981, 17.661], [4.601, 3.317, 17.66], [1.259, 1.645, 17.675], [5.439, 5.824, 17.66], [2.095, 4.15, 17.673], [7.104, 2.484, 17.663], [3.771, 0.808, 17.675], [0.426, 7.49, 17.673], [4.607, 7.492, 19.69], [1.267, 5.83, 19.674], [6.255, 4.156, 19.673], [2.938, 2.469, 19.681], [7.935, 0.797, 19.678], [7.103, 6.662, 19.676], [3.771, 4.992, 19.674], [0.419, 3.314, 19.676], [5.429, 1.642, 19.679], [2.106, 8.31, 19.679]]}, "structure_relaxed_in_r2scan": {"lattice_angstrom": [[8.351, 0.0, 0.0], [0.0, 8.351, 0.0], [3.964, -3.367, 38.042]], "species": ["Zn", "Zn", "Zn", "Zn", "Zn", "Zn", "Zn", "Zn", "Zn", "Zn", "Zn", "Zn", "Zn", "Zn", "As", "Ti", "Ti", "Ti", "Ti", "Ti", "As", "As", "Ga", "Ti", "Ga", "Ga", "Ga", "Sb", "Sb", "Sb", "Sb", "Ga", "Ga", "Ga", "Ga", "As", "As", "As", "As", "Ga", "Ga", "Ga", "Ga", "Sb", "Sb", "Sb", "Sb", "Ga", "Ga", "Ga", "Ga", "As", "As", "As", "As", "Ga", "Ga", "Ga", "Ga", "Sb", "Sb", "Sb", "Sb", "Ga", "Ga", "Ga", "Ga", "As", "As", "As", "As", "Ga", "Ga", "Ga", "Ga", "Sb", "Sb", "Sb", "Sb", "Ga", "Ga", "Ga", "Ga", "As", "As", "As", "Ti", "Ti", "Ti", "Ti", "Ti", "Zn", "Zn", "Zn", "Zn", "Zn", "Zn", "Zn", "Zn", "Zn", "Zn", "Zn", "Zn", "Zn", "Zn", "Ti", "Ti", "Ti", "Ti", "Ti", "Zn", "Zn", "Zn", "Zn", "Zn", "Zn", "Zn", "Zn", "Zn", "Zn", "Zn", "Zn", "Zn", "Zn", "Zn", "Ti", "Ti", "Ti", "Ti", "Ti", "Zn", "Zn", "Zn", "Zn", "Zn"], "cartesian_positions_angstrom": [[5.645, 4.955, -16.433], [3.981, 0.01, -16.424], [6.513, 7.527, -16.427], [3.06, 5.847, -16.389], [1.491, 0.865, -16.319], [2.314, 3.369, -16.3], [0.627, 6.685, -16.33], [8.152, 4.15, -16.285], [4.871, 2.498, -16.281], [7.343, 1.657, -16.292], [3.289, 1.73, -14.444], [8.202, 8.286, -14.4], [1.301, 5.199, -14.354], [6.538, 3.135, -14.319], [4.664, 6.721, -14.364], [7.072, 5.837, -14.322], [4.004, 4.339, -14.26], [2.387, 7.637, -14.245], [5.695, 0.574, -14.198], [0.749, 2.496, -14.183], [2.311, 3.79, -12.507], [5.756, 4.536, -12.409], [2.102, 0.956, -12.115], [8.228, 4.41, -12.078], [6.466, 7.24, -11.988], [6.209, 1.748, -11.892], [2.194, 6.53, -11.842], [0.071, 1.949, -10.394], [4.04, 1.981, -10.339], [4.336, 6.342, -10.284], [0.033, 6.419, -10.166], [4.165, 4.154, -8.808], [0.003, 4.126, -8.744], [4.169, 0.01, -8.634], [8.337, 0.096, -8.484], [6.225, 8.35, -7.218], [6.248, 4.123, -7.365], [2.11, 0.03, -7.221], [2.098, 4.2, -7.356], [6.266, 6.206, -5.924], [6.265, 2.105, -5.896], [2.079, 6.254, -5.911], [2.091, 2.143, -5.906], [8.351, 6.264, -4.326], [0.0, 2.088, -4.326], [4.176, 6.264, -4.326], [4.176, 2.088, -4.326], [0.0, 0.0, -2.748], [0.0, 4.176, -2.748], [4.176, 0.0, -2.748], [4.176, 4.176, -2.748], [6.264, 8.351, -1.374], [6.264, 4.176, -1.374], [2.088, 0.0, -1.374], [2.088, 4.176, -1.374], [6.264, 6.264, 0.0], [6.264, 2.088, 0.0], [2.088, 6.264, 0.0], [2.088, 2.088, 0.0], [8.351, 6.264, 1.579], [0.0, 2.088, 1.579], [4.176, 6.264, 1.579], [4.176, 2.088, 1.579], [0.0, 0.0, 3.158], [0.0, 4.176, 3.158], [4.176, 0.0, 3.158], [4.176, 4.176, 3.158], [6.264, 8.351, 4.531], [6.264, 4.176, 4.531], [2.088, 0.0, 4.531], [2.088, 4.176, 4.531], [6.226, 6.292, 5.917], [6.304, 2.06, 5.914], [2.085, 6.22, 5.929], [2.093, 2.131, 5.928], [4.211, 2.119, 7.495], [8.321, 6.234, 7.498], [0.017, 2.275, 7.544], [4.161, 6.081, 7.547], [0.214, 0.053, 8.946], [3.97, 8.306, 8.948], [4.794, 4.05, 9.298], [7.743, 4.306, 9.303], [2.09, 4.152, 9.949], [6.267, 8.341, 9.952], [2.084, 8.322, 11.277], [1.263, 5.909, 11.575], [2.915, 2.383, 11.567], [6.268, 4.152, 11.515], [8.054, 0.768, 11.582], [4.473, 7.535, 11.574], [3.771, 4.999, 11.725], [0.412, 3.298, 11.73], [7.054, 6.637, 11.746], [5.475, 1.668, 11.754], [4.586, 3.352, 13.611], [7.946, 4.95, 13.612], [7.09, 2.47, 13.613], [5.442, 5.832, 13.608], [2.093, 4.149, 13.641], [6.266, 8.327, 13.646], [3.792, 0.828, 13.675], [0.388, 7.473, 13.676], [2.926, 6.642, 13.688], [1.257, 1.66, 13.693], [4.59, 7.488, 15.644], [1.252, 5.83, 15.645], [6.263, 4.155, 15.626], [2.934, 2.471, 15.646], [7.945, 0.811, 15.646], [7.093, 6.658, 15.631], [3.758, 4.976, 15.653], [0.421, 3.324, 15.648], [5.443, 1.645, 15.633], [2.092, 8.326, 15.654], [6.264, 8.325, 17.669], [2.932, 6.654, 17.674], [7.931, 4.989, 17.667], [4.599, 3.317, 17.668], [1.253, 1.647, 17.675], [5.429, 5.825, 17.664], [2.09, 4.148, 17.671], [7.1, 2.483, 17.671], [3.759, 0.806, 17.672], [0.427, 7.494, 17.672], [4.6, 7.496, 19.709], [1.259, 5.835, 19.688], [6.253, 4.158, 19.686], [2.938, 2.47, 19.697], [7.929, 0.792, 19.691], [7.095, 6.66, 19.708], [3.766, 4.992, 19.692], [0.417, 3.314, 19.686], [5.428, 1.643, 19.691], [2.102, 8.312, 19.696]]}}], "notes_on_the_results": {"notes": ["at electron barriers under 0.19 eV the Fermi level is inside r²SCAN's own conduction band, whose electrons may hold the barrier up", "in 1 of its 2 cells the two crystals have mixed, so the interface isn't abrupt: the barrier there is that of the mixed layer found, and not of the contact's own crystal and face, and the interface energy includes the heat of that reaction, as far as this thin cell and short search let it go", "the search could add or remove atoms at the chemical potentials given, as if from a reservoir, and the interface energy includes what that gained; had the two crystals been their only source, with pure elements left over or the alloy's proportions shifted, the same cells would give 0.96 J/m², or less if those elements reacted in turn", "along (001) this ordered alloy is a stack of pure planes, and the search tried only three of each face's four endings, so which parent compound's layer meets the contact, and a surplus of up to a plane, may come from that limit or from only a slight preference"]}, "run_times": ["structure search with the learned potential PET-MAD, 3 runs (135 to 199 atoms): 790 to 1,122 s each on 16 vCPUs (AMD EPYC).", "r²SCAN relaxation in our DFT code (199 atoms): 331 s on 60 vCPUs (Intel Xeon).", "r²SCAN single point in our DFT code (199 atoms): 502 s on 60 vCPUs (AMD EPYC).", "r²SCAN relaxation in our DFT code (135 atoms): 201 s on 16 vCPUs (AMD EPYC).", "r²SCAN single point in our DFT code (135 atoms): 791 s on 16 vCPUs (Intel Xeon)."]}